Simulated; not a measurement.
{"formula": "MoTe2", "space_group": "Cmce", "property": "Bader charges", "method": {"name": "r²SCAN+rVV10, with Bader's analysis of the density", "program": "our DFT code", "known_error": "In our tests on over 100 crystals, our DFT code's and VASP's mean charges of an element differed by 0.01 e in the median, and by about 0.3 e at most, in perchlorates, where our DFT code's match a calculation with all the electrons."}, "notes": ["A Bader charge is not an oxidation state: in a salt it's usually smaller, and in an alloy it also counts how the atoms share the space.", "Our own script averages the atoms' charges, and gives any maximum of the density on a bond between two like atoms of a non-metal or metalloid to those atoms.", "The values leave out spin–orbit coupling.", "The remaining notes are on the crystal's structure and ground state.", "Without spin–orbit coupling, a narrow gap in r²SCAN+rVV10 of a compound of Sb, Te, Hg or Tl can be too wide as well as too narrow."], "structure": {"cell": {"a": 3.551, "b": 6.132, "c": 28.989}, "sites": [["Mo", "8f", 0, 0.001, 0.125], ["Te", "8f", 0, 0.1674, 0.3132], ["Te", "8f", 0, 0.1673, 0.4368]], "relaxed_in": "r²SCAN+rVV10", "starting_structure": "a calculated one from the Open Quantum Materials Database"}, "values": {"mean_charges_e": {"Mo": 0.68, "Te": -0.34}, "mean_basin_volumes_Å3": {"Mo": 16.1, "Te": 31.4}}, "ground_state": {"method": "r²SCAN+rVV10", "program": "our DFT code", "energy_above_hull_meV_per_atom": 12, "magnetic_order": "none"}, "notes_on_the_results": {"notes": ["The remaining notes are on the crystal's structure and ground state.", "The crystal's relaxation began in space group C222_1 with 12 atoms in the primitive cell, and ended within 0.03 Å of the higher symmetry of space group Cmce.", "The crystal lies 12 meV per atom above another structure of this formula, a measured one (COD 9009147) in space group P6_3/mmc."]}, "run_times": {"this_property": ["Our DFT code, r²SCAN+rVV10 single point with Bader charges (12 atoms, 128 k-points): 55 s on 4 vCPUs (AMD EPYC)."]}}